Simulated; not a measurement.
{"formula": "BiNiSbO6", "space_group": "P4_2nm", "property": "Bader charges", "method": {"name": "r²SCAN+U (U = 2.4 eV on Ni), with Bader's analysis of the density", "program": "our DFT code", "known_error": "In our tests on over 100 crystals, our DFT code's and VASP's mean charges of an element differed by 0.01 e in the median, and by about 0.3 e at most, in perchlorates, where our DFT code's match a calculation with all the electrons."}, "notes": ["A Bader charge is not an oxidation state: in a salt it's usually smaller, and in an alloy it also counts how the atoms share the space.", "Our own script averages the atoms' charges, and gives any maximum of the density on a bond between two like atoms of a non-metal or metalloid to those atoms.", "The values leave out spin–orbit coupling.", "The remaining notes are on the crystal's structure and ground state.", "In our tests on oxides of divalent Mn or Ni, the gap in r²SCAN with a U was mostly too narrow, by up to 1.8 eV.", "r²SCAN+U can choose the wrong magnetic order, or give one to a crystal that really has none."], "caution": "The crystal's structure or ground state is in some doubt; see the notes after the results.", "values": {"mean_charges_e": {"Bi": 2.66, "Ni": 1.41, "Sb": 3.08, "O": -1.19}, "mean_basin_volumes_Å3": {"Bi": 12.5, "Ni": 8.8, "Sb": 9.1, "O": 12.8}}, "structure": {"cell": {"a": 4.747, "c": 9.491}, "sites": [["Bi", "2a", 0, 0, 0], ["Ni", "2a", 0, 0, 0.3317], ["Sb", "2a", 0, 0, 0.6653], ["O", "4c", 0.1871, 0.1871, 0.5035], ["O", "4c", 0.1943, 0.1943, 0.8246], ["O", "4c", 0.2021, 0.2021, 0.1684]], "relaxed_in": "r²SCAN+U (U = 2.4 eV on Ni)", "starting_structure": "a calculated one from the Alexandria database"}, "ground_state": {"method": "r²SCAN+U", "program": "our DFT code", "energy_above_hull_meV_per_atom": 17, "magnetic_order": "antiferromagnetic"}, "notes_on_the_results": {"notes": ["The remaining notes are on the crystal's structure and ground state.", "The ground state's band edges weren't searched for again with spin–orbit coupling, so its gap with that may be too wide."]}, "run_times": {"this_property": ["Our DFT code, r²SCAN+U single point with Bader charges (36 atoms, 96 k-points, spin-polarised): 2.2 min on 16 vCPUs (AMD EPYC)."]}}